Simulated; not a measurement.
{"formula": "CdTiO3", "space_group": "Pna2_1", "property": "elastic stiffness", "method": {"name": "r²SCAN, from the stresses under strains of about 1% with the atoms relaxed, at 0 K", "program": "dft", "known_error": "In our tests of r²SCAN on semiconductors and insulators without moments, the bulk modulus was typically 6% from the measured one (167 crystals), and the shear modulus 4%, mostly too high (57)."}, "notes": ["The constants are the independent ones, in Voigt's notation, with x along a and y in the plane of a and b.", "The first three moduli are a polycrystal's, as Hill's means of Reuss's and Voigt's bounds, and they give the sound speeds and the Debye temperature. The hydrostatic bulk modulus is a single crystal's, in the limit of zero pressure. The minimum conductivity is Cahill's estimate of what vibrations alone would carry in the same solid fully disordered, at high temperature, and isn't the crystal's.", "An elastically stable crystal can still have unstable vibrations.", "The remaining notes are on the crystal's structure and ground state.", "A real form can lie above another if it is made at high pressure or temperature. DFT can also misrank two forms, as r²SCAN puts rutile above anatase, and hcp Co above bcc.", "The gap in r²SCAN is typically 20 to 30% too narrow, by our tests."], "caution": "The crystal's structure or ground state is in some doubt; see the notes after the results.", "structure": {"cell": {"a": 5.428, "b": 5.302, "c": 7.67}, "sites": [["Cd", "4a", 0.0396, 0.0103, 0], ["Ti", "4a", 0.0072, 0.499, 0.2517], ["O", "4a", 0.0295, 0.4071, 0.4883], ["O", "4a", 0.1926, 0.8021, 0.2872], ["O", "4a", 0.2157, 0.7951, 0.6902]], "relaxed_in": "r²SCAN", "starting_structure": "a calculated one from the Materials Project"}, "values": {"bulk_modulus_GPa": 169, "shear_modulus_GPa": 80.6, "young_modulus_GPa": 209, "poisson_ratio": 0.29, "elastically_stable": true, "elastic_constants_GPa": {"C11": 289, "C12": 130, "C13": 113, "C22": 323, "C23": 117, "C33": 219, "C44": 90.8, "C55": 89.5, "C66": 70.9}, "density_g_per_cm3": 6.27, "hydrostatic_bulk_modulus_GPa": 166, "bulk_modulus_bounds_GPa": [166, 172], "shear_modulus_bounds_GPa": [79.7, 81.6], "universal_anisotropy_index": 0.16, "bulk_over_shear_modulus": 2.1, "young_moduli_along_x_y_z_GPa": [212, 239, 158], "linear_compressibilities_along_x_y_z_per_TPa": [1.69, 1.33, 2.98], "longitudinal_sound_speed_km_per_s": 6.65, "transverse_sound_speed_km_per_s": 3.59, "mean_sound_speed_km_per_s": 4.0, "debye_temperature_K": 535, "minimum_lattice_thermal_conductivity_W_per_m_K": 1.6}, "measured": ["Measured on CdTiO3 (phase not stated): bulk modulus 214 GPa.", "Measured on CdTiO3 (perovskite, Pnma): bulk modulus 212 GPa (isotropic aggregate).", "Measured on CdTiO3 (orthorhombic, Pnma): density 6.5 g/cm³ (298 K).", "Measured on CdTiO3 (perovskite structure, Pnma): longitudinal speed of sound 7.22 km/s (polycrystal, bulk density 6.331 g/cm3).", "Measured on CdTiO3 (perovskite structure, Pnma): longitudinal speed of sound 7.36 km/s (polycrystal, bulk density 6.11 g/cm3).", "Measured on CdTiO3 (perovskite, Pnma): shear modulus 98 GPa (isotropic aggregate).", "Measured on CdTiO3 (perovskite, Pnma): transverse speed of sound 3.99 km/s (isotropic aggregate value).", "Measured on CdTiO3 (perovskite structure, Pnma): transverse speed of sound 3.94 km/s (polycrystal, bulk density 6.11 g/cm3).", "Measured on CdTiO3 (perovskite, Pnma): transverse speed of sound 3.99 km/s (isotropic aggregate)."], "ground_state": {"method": "r²SCAN", "program": "dft", "energy_above_hull_meV_per_atom": 26, "magnetic_order": "none"}, "notes_on_the_results": {"notes": ["The remaining notes are on the crystal's structure and ground state.", "The crystal lies 26 meV per atom above another structure of this formula, one from the Materials Project in space group R-3."]}, "run_times": {"this_property": ["r²SCAN relaxation in a fixed cell for the elastic constants (20 atoms, 90 k-points, 5 steps): 24 s on 16 vCPUs (AMD EPYC).", "r²SCAN relaxation in a fixed cell for the elastic constants, 6 runs (20 atoms, 90 k-points): from 38 s (2 steps) to 2.6 min (6 steps) on 4 vCPUs, summing to 7.8 min.", "Together these used 38 vCPU-minutes."]}}